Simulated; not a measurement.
{"film": "amorphous Ga–Zn oxide (Ga:Zn = 1:1)", "defect": "one H in an oxygen vacancy", "method": "Plane-wave PAW DFT in VASP 6.6.1, with the potentials In_d, Ga_d_GW, Zn, O and H, at 450 eV, in a periodic amorphous cell of about 72 metal atoms, made self-consistent at the one k-point (¼, ¼, ¼). Each run begins with a rough one in PBEsol, which in a charged cell gives a BRMIX warning, as it starts from neutral atoms. Every run is a single point at a structure that r²SCAN relaxed in our DFT code, in a cell that a learned potential had quenched. A defect's structure is a minimum from a search about one site. It needn't be the lowest there, nor its charge the stable one. The cell has one defect for about 100 O, and a uniform background cancels any charge. Its O are matched to the perfect film's by the least movement, which also names any vacant site, and a distance from the defect is from the nearest of that site and its H. r²SCAN and LAK are meta-GGAs, and HSE06 is a screened hybrid. A quadrupole coupling, as NMR sees it, is C_Q = eQV_zz/h, where V_zz is the largest principal value in size of the electric field gradient at the nucleus, with the atoms at rest and no spin. η is that tensor's asymmetry, from 0 to 1, and near 1 the sign of C_Q means little. Q is 2.85783 for ²H, −25.58 for ¹⁷O, 772 for ¹¹⁵In, 107 for ⁷¹Ga and 122 for ⁶⁷Zn, in mb (Pyykkö, Mol. Phys. 116, 1328, 2018), the last good to 8%. The cores are frozen, so their polarisation is left out. The atoms described are any H, any hydroxyl's O, the nearest metal to any H on metal and, where electrons are trapped, the nearby metal or pair of metals whose spheres gain most s electrons in r²SCAN. Beside an H, those must also match the metals that hold the electrons in our DFT code. If that leaves no O or no metal, the most changed one is added, which is that within 4 Å whose 1s level the defect moves most, up or down. In, Ga and Zn count as bonded to O within 2.65, 2.35 and 2.5 Å, and to H within 2.45, 2.2 and 2.25, and H to O within 1.3.", "film's_making": "The film is modelled by 8 cubic, periodic and stoichiometric cells of 162 atoms, with no surface and no hydrogen of their own. A learned potential cooled each from a melt, at 10 K/ps from 1,900 to 700 K, at no pressure. r²SCAN relaxed the cells to zero pressure, though a cube keeps a shear stress of about 1 GPa, and aged them: it put a vacancy (neutral, and +2) or a proton at each O, or a hydride beside each metal atom, relaxed, undid that and relaxed again, and kept any form that was over 0.04 eV lower with no O–O or metal–metal bond. A wider search can still find lower ones. A sputtered or ALD film isn't made so, and its structure may differ.", "known_errors": "Against PySCF's r²SCAN with all electrons in 11 small molecules, the gradients at In, Ga and Zn were on average 10 to 12% too small with the usual potentials, and 2 to 4% with semicore ones, which free the next s and p shells. With either they were about 4% too small at O, and 3% too large at H. In four cells of amorphous InGaZnO₄, semicore potentials raised In's by 10%, Ga's by 9% and Zn's by 4%. No value here is corrected for that. In five defects' cells with the usual potentials, a cutoff of 600 eV or four k-points moved an element's in r²SCAN by under 1% on average. No larger cell was tried, and no second code has repeated a film.", "lab_check": "Against seven measured couplings of Zn, Ga and O in crystalline oxides and hydroxides, r²SCAN's median miss was 20%, which misses our bar of 15%, LAK's 20% and HSE06's 18%. r²SCAN's were 20 to 26% too small at three Ga, 43% at the one Zn, and up to 17% too large at three O. With semicore potentials, which we tried afterwards, its median miss was 18%. We found none at In or H, or in a film.", "series": "Quadrupole couplings: single H atoms in oxygen vacancies in amorphous Ga–Zn oxide (Ga:Zn = 1:1)", "cell": {"name": "cell 6, site 135", "atoms_with_no_defect": "Ga36 Zn36 O90", "side_Å": 12.66, "film's_density_g/cm³": 5.17}, "charge": "−1", "hydrogen_is": "H on metal", "metals_about_the_vacant_site_in_the_perfect_film": "GaZn3", "atoms_within_4_Å_of_the_defect_or_described_below,_by_their_numbers_in_this_cell,_xyz_in_Å": "the vacant site: 1.30 -0.52 -0.68; H 161: 0.00 0.00 0.00; Zn 46: -0.23 0.69 -1.39; Zn 68: 2.37 -0.76 -1.92; Ga 24: 1.63 0.31 0.80; Zn 38: 1.68 -2.17 -0.12; O 113: 0.49 1.57 1.64; Zn 43: -1.30 1.87 0.88; O 116: 1.18 -1.37 1.73; O 144: 0.59 -0.06 -3.05; O 118: 2.58 1.64 -0.30; O 127: -2.04 1.39 -0.89; O 83: -2.10 -1.78 -0.28; O 91: 0.27 2.45 -2.13; Zn 70: -3.23 -0.17 -0.78; O 148: 3.34 0.35 1.82; O 134: 4.00 -0.08 -2.68; O 97: 0.67 -3.84 -0.26; O 72: 3.59 -2.94 0.25; O 95: 2.94 -2.86 -2.64; O 92: -2.48 1.40 2.32; O 122: -0.57 -2.86 -2.88; Zn 52: 1.85 3.14 -1.26; Ga 11: 0.66 1.65 -3.74; Ga 29: -2.13 -2.40 -2.08; Ga 0: 4.29 1.60 0.45; Ga 22: -2.17 -3.02 1.06; Zn 63: 0.00 -1.53 -4.18; Zn 69: 4.62 -1.48 1.24; O 143: 5.17 -0.02 0.06", "about_this_form": ["A wider search in r²SCAN has since found a lower form at this site and charge.", "In r²SCAN this form's highest filled level lies over the conduction edge or within 0.3 eV of it, so in a larger cell the band may take its electrons.", "Its H is bonded as at charge +1, and metals nearby trap the two further electrons. Except in Ga-rich films with no In, such forms nearly always lie over their site's form at +1 in HSE06, even with the Fermi level at the conduction edge."], "nuclei": [{"nucleus": "²H of atom 161", "is": "an H on metal", "neighbours_(and_how_many_O_each_metal_has)": "Zn at 1.57 Å (3 O), Ga at 1.84 Å (4 O); nearest O at 2.32 and 2.50 Å", "C_Q_MHz": {"r²SCAN": 0.067, "LAK": 0.069, "HSE06": 0.068}, "η": {"r²SCAN": 0.3, "LAK": 0.29, "HSE06": 0.33}}, {"nucleus": "¹⁷O of atom 95", "is": "the most changed O within 4 Å", "neighbours_(and_how_many_O_each_metal_has)": "Ga at 1.80 Å (4 O), Ga at 1.84 Å (4 O), Zn at 2.30 Å (3 O)", "from_the_defect_Å": 3.47, "in_the_perfect_film": "Ga at 1.83 Å (4 O), Ga at 1.87 Å (4 O), Zn at 2.07 Å (4 O)", "moved_from_there_Å": 0.18, "in_the_perfect_film_in_r²SCAN": {"C_Q_MHz": 4.98, "η": 0.62}, "C_Q_MHz": {"r²SCAN": -5.02, "LAK": -4.77, "HSE06": -5.25}, "η": {"r²SCAN": 0.81, "LAK": 0.8, "HSE06": 0.78}}, {"nucleus": "⁶⁷Zn of atom 46", "is": "the nearest metal to an H on metal", "neighbours": "O at 1.97, 2.00 and 2.00 Å; H at 1.57 Å; nearest metal Ga at 2.70 Å", "from_the_defect_Å": 1.57, "in_the_perfect_film": "O at 1.93, 1.95, 2.01 and 2.03 Å; nearest metal Ga at 2.74 Å", "moved_from_there_Å": 0.19, "in_the_perfect_film_in_r²SCAN": {"C_Q_MHz": 25.3, "η": 0.83}, "C_Q_MHz": {"r²SCAN": 30.7, "LAK": 31.2, "HSE06": 31.4}, "η": {"r²SCAN": 0.7, "LAK": 0.7, "HSE06": 0.72}}, {"nucleus": "⁶⁷Zn of atom 68", "is": "a metal with a share of the trapped electrons", "neighbours": "O at 1.92, 2.22 and 2.30 Å; nearest metal Zn at 2.39 Å", "from_the_defect_Å": 1.66, "in_the_perfect_film": "O at 1.89, 1.98, 2.04 and 2.07 Å; nearest metal Zn at 2.91 Å", "moved_from_there_Å": 0.45, "s_electrons_gained_in_r²SCAN": 0.13, "in_the_perfect_film_in_r²SCAN": {"C_Q_MHz": -23.3, "η": 0.2}, "C_Q_MHz": {"r²SCAN": -33.8, "LAK": -34.8, "HSE06": -35.6}, "η": {"r²SCAN": 0.28, "LAK": 0.29, "HSE06": 0.28}}, {"nucleus": "⁶⁷Zn of atom 38", "is": "a metal with a share of the trapped electrons", "neighbours": "O at 1.96, 2.08 and 2.09 Å; nearest metal Zn at 2.39 Å", "from_the_defect_Å": 1.78, "in_the_perfect_film": "O at 1.90, 1.95, 1.98 and 2.05 Å; nearest metal Ga at 2.83 Å", "moved_from_there_Å": 0.39, "s_electrons_gained_in_r²SCAN": 0.09, "in_the_perfect_film_in_r²SCAN": {"C_Q_MHz": -22.4, "η": 0.23}, "C_Q_MHz": {"r²SCAN": -20.5, "LAK": -21.5, "HSE06": -22.5}, "η": {"r²SCAN": 0.09, "LAK": 0.08, "HSE06": 0.09}}], "other_atoms_within_4_Å": {"columns": "the atom (and its neighbours), its distance from the defect in Å, C_Q in MHz in the perfect film in r²SCAN, the same here in r²SCAN, LAK and HSE06, and η here in r²SCAN", "rows": ["Ga 24 (4 O and 1 H, was 5 O) 1.73 -2.2 10.5 10.1 11.0 0.52", "O 113 (Ga2Zn) 2.32 6.36 5.44 5.02 5.65 0.17", "Zn 43 (4 O) 2.44 -9.7 10.7 10.9 11.0 0.68", "O 116 (Ga2Zn) 2.50 4.38 -5.46 -5.18 -5.58 0.68", "O 144 (GaZn3) 2.52 -1.83 -1.94 -1.82 2.04 0.98", "O 118 (Ga2Zn) 2.53 4.60 4.81 4.48 4.99 0.27", "O 127 (Zn4) 2.62 -2.33 2.16 2.14 2.20 0.94", "O 83 (Ga2Zn) 2.76 4.58 5.27 4.97 5.39 0.78", "O 91 (GaZn2) 3.26 2.51 2.25 2.17 2.33 0.67", "Zn 70 (4 O) 3.33 -22.8 -21.0 -21.1 -22.0 0.86", "O 148 (Ga3Zn) 3.33 -3.10 -3.01 -2.88 -3.12 0.40", "O 134 (GaZn2) 3.40 5.24 5.01 4.63 5.21 0.42", "O 97 (GaZn2) 3.40 5.12 4.86 4.55 5.02 0.75", "O 72 (GaZn3) 3.46 -1.47 -1.81 -1.71 -1.98 0.72", "O 92 (GaZn2) 3.68 3.93 3.96 3.67 4.08 0.93", "O 122 (GaZn2) 3.72 5.89 6.05 5.67 6.23 0.50", "Zn 52 (4 O) 3.75 31.7 32.9 33.6 33.4 0.33", "Ga 11 (4 O) 3.81 -11.5 -11.3 -11.3 -11.7 0.51", "Ga 29 (4 O) 3.83 -18.1 -17.8 -17.8 -18.8 0.76", "Ga 0 (5 O) 3.83 22.3 17.5 17.7 18.3 0.63", "Ga 22 (4 O) 3.86 -17.3 -18.6 -18.7 -19.6 0.88", "Zn 63 (4 O) 3.87 18.9 18.9 19.1 19.1 0.34", "Zn 69 (5 O) 3.96 -19.8 -21.8 -22.2 -22.3 0.86", "O 143 (Ga2Zn) 3.98 5.16 5.34 5.05 5.51 0.32"]}, "run_times": ["r²SCAN ground state, with core levels and field gradients, in VASP, 2 runs (162 atoms): 517 to 529 s each on 16 vCPUs (AMD EPYC, Intel Xeon).", "LAK ground state, with core levels and field gradients, in VASP (162 atoms): 599 s on 16 vCPUs (AMD EPYC).", "HSE06 ground state, with core levels and field gradients, in VASP (162 atoms): 2,954 s on 16 vCPUs (AMD EPYC)."]}